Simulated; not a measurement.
{"material": "amorphous SiO₂/largely crystalline HfO₂ with an oxide layer of 50% Po and 50% Th", "family": "dipole layers between amorphous silica and largely crystalline hafnia", "design": {"dopant": "Th", "codopant": "Po", "share": 50}, "added_cations_1e14_per_cm2": {"Po": 3.63, "Th": 3.63}, "method": "Learned potentials made this structure. NEP89 quenched the two films, and PET-MAD relaxed them, and then, with every mass set to 25 u, melted the middle of the stack at 5000 K, held it at 3200 K for 4.5 ps, cooled it to 1400 K in 9 ps and then to 100 K, and relaxed it. r²SCAN at 500 eV (PAW, Γ point, dipole correction) then relaxed it for up to 12 steps, towards 0.12 eV/Å. Atoms tagged 0 stayed where the potentials put them, and those tagged 2 moved as one body. The undoped stacks' and crystalline oxides' values were calculated beforehand in the DFT code, with the same PAW files. A threshold shift is the vacuum step of a blank, which is the same stack with a layer of HfO₂, less this stack's.", "check_against_measurements": "This method missed its check: for six elements, differences between mean shifts were 0.32 V off, where 0.25 was allowed and predicting no change gives 0.44. That supports a large change's direction, and not its size. The other quantities are unchecked. No measured shift was compared for Po. No measured shift was compared for Th.", "limits": "There is no silicon channel, gate metal or fixed charge, and the layer was put at the interface by hand. The potentials have no explicit long-range electrostatics. PET-MAD's energies favour large dipoles more than r²SCAN's do, so it probably exaggerates differences between layers. The slab's free faces can set its gap. The melt's height is fixed by an assumed volume for each oxide, which the added thickness mostly repeats.", "note": "This is one small glass. Its step scatters from glass to glass by 0.6 to 1.2 V, depending on the layer, so only the mean of many is a prediction. A state's shares are as the DFT code divides it among the atoms, and another division would give other shares.", "zero_of_the_shifts": "The blank only adds HfO₂ to HfO₂, which should shift nothing, yet its vacuum step lies 0.26 ± 0.05 V from that of the stack with no layer, for an unknown cause. So the zero of these shifts is unsure by about that much, and those from the blank were mostly more negative than the measured ones.", "threshold_shift_of_all_cells_V": {"mean": -0.834, "standard_error": 0.07, "cells": 127, "mean_from_the_stack_with_no_layer": -0.569}, "r2SCAN": {"vacuum_step_hafnia_less_silica_eV": -0.028, "slab_gap_eV": 2.876, "highest_filled_state_shares": {"O": 0.95, "Si": 0.0, "Hf": 0.04, "Po": 0.0, "Th": 0.0}, "lowest_empty_state_shares": {"O": 0.46, "Si": 0.03, "Hf": 0.0, "Po": 0.5, "Th": 0.02}, "threshold_shift_V": -1.027, "largest_force_left_eV_per_angstrom": 0.176, "dopants": {"Po": {"effective_coordination_number": 3.6, "oxygen_bond_angstrom": 2.065, "share_of_its_oxygens_on_Si": 0.08, "share_of_its_oxygens_on_Hf": 0.62}, "Th": {"effective_coordination_number": 5.75, "oxygen_bond_angstrom": 2.331, "share_of_its_oxygens_on_Si": 0.22, "share_of_its_oxygens_on_Hf": 0.65}}, "Si_O_Si_bridges": 44, "oxygens_on_one_Si": 8, "O_O_bonds": 0}, "structure_from_the_learned_potentials": {"cell_angstrom": [10.5, 10.5, 30.0], "elements": "O Si O O O Si Si Si Si O O Si O O Si O O Si O O O Si O O O O O Si Si Si O O O O O Si O Si O Si O O O Si Si O O O Si Si O O Si O Si O O O O O O Si O O Si O O O O O O Si Hf O O Hf O Hf O Hf O O Hf O Hf O O O O O Hf Hf Hf O O Hf O O O Hf O Hf O Hf O O O O Hf Hf Hf Hf O Hf O O O Hf O O O O O Hf O Hf O O O O Hf O O O O Hf O O O O O Hf O O Po Th Th O O O O O O O O Th O Th O O O O O O O Po Po Po", "tags": "000101101000011110101101111000110100010111000001100111101000011001010111222211211122221111112221221122221111221112222112212122111112211121222211111111111111111111111111", "positions_angstrom": [[9.705, 2.914, 5.496], [5.353, 4.503, 6.907], [2.316, 9.972, 6.021], [6.325, 3.541, 10.725], [0.91, 6.389, 7.837], [9.473, 5.942, 12.038], [6.059, 10.474, 11.74], [0.956, 6.766, 6.238], [1.642, 7.103, 11.923], [6.154, 0.969, 8.103], [7.594, 1.298, 5.934], [10.492, 2.656, 8.647], [0.578, 3.699, 7.551], [2.659, 4.918, 17.096], [5.022, 2.632, 11.172], [1.699, 7.272, 10.301], [1.521, 10.345, 10.817], [9.18, 1.547, 6.273], [7.927, 8.596, 10.412], [6.654, 5.392, 6.528], [2.872, 9.716, 16.765], [1.026, 9.825, 12.289], [1.204, 1.643, 9.025], [9.916, 9.437, 12.092], [9.626, 6.708, 15.302], [5.427, 10.097, 10.269], [10.368, 4.624, 12.035], [7.882, 5.614, 7.533], [3.874, 9.891, 6.558], [2.011, 6.292, 9.023], [0.113, 6.986, 12.536], [6.47, 6.228, 10.242], [5.508, 2.968, 6.39], [10.03, 5.017, 17.184], [10.183, 0.298, 5.923], [0.75, 9.684, 6.486], [4.953, 0.424, 5.855], [7.837, 7.117, 9.827], [9.308, 1.839, 7.872], [2.89, 4.25, 12.753], [9.631, 0.093, 9.837], [4.109, 8.398, 14.82], [0.666, 5.363, 5.414], [6.073, 1.426, 6.537], [3.725, 6.947, 6.72], [9.153, 5.271, 6.689], [5.13, 4.514, 8.528], [1.766, 4.846, 9.81], [0.837, 4.004, 10.899], [10.303, 4.247, 6.23], [4.221, 5.457, 6.263], [10.144, 3.293, 10.059], [0.714, 0.144, 9.438], [7.65, 0.319, 11.588], [6.335, 4.692, 9.608], [3.804, 10.355, 8.122], [1.877, 3.265, 11.908], [2.442, 7.147, 5.784], [4.506, 8.368, 6.483], [0.769, 9.697, 8.12], [0.193, 8.203, 6.021], [7.69, 2.475, 17.5], [5.394, 1.423, 12.175], [7.91, 7.113, 8.184], [4.909, 0.551, 9.072], [4.286, 3.837, 11.989], [7.689, 4.542, 8.754], [4.388, 1.934, 9.839], [3.37, 6.848, 8.316], [2.028, 8.535, 12.543], [9.062, 6.309, 10.511], [8.794, 9.862, 10.997], [0.911, 6.631, 24.147], [0.902, 2.629, 22.579], [0.91, 5.154, 22.763], [4.409, 1.377, 24.159], [6.256, 1.266, 20.368], [2.578, 10.288, 19.265], [2.66, 5.481, 24.579], [0.898, 2.3, 20.463], [0.933, 3.728, 19.104], [4.386, 6.189, 18.99], [6.158, 4.04, 23.053], [6.16, 0.229, 24.586], [0.907, 1.374, 24.159], [7.906, 10.408, 22.765], [4.197, 0.946, 18.84], [2.648, 1.223, 20.771], [2.671, 6.502, 20.779], [2.683, 9.05, 20.936], [2.637, 5.022, 19.303], [4.403, 2.314, 20.41], [7.909, 6.63, 24.15], [4.405, 7.878, 22.572], [0.909, 10.409, 22.758], [9.8, 5.068, 19.253], [2.657, 2.671, 24.533], [7.904, 2.631, 22.573], [9.945, 9.904, 16.976], [9.807, 10.2, 18.975], [6.161, 7.92, 24.527], [7.908, 1.379, 24.157], [4.41, 10.405, 22.77], [2.659, 4.039, 23.057], [9.569, 3.774, 20.898], [7.842, 3.568, 18.8], [0.978, 8.936, 18.969], [9.685, 9.03, 20.877], [6.158, 9.292, 23.055], [9.658, 9.295, 23.043], [7.93, 7.706, 20.403], [6.237, 9.034, 14.773], [8.267, 1.171, 18.328], [4.409, 6.625, 24.154], [2.652, 7.923, 24.524], [9.651, 2.675, 24.535], [7.904, 7.88, 22.564], [0.924, 7.633, 20.482], [6.155, 3.77, 20.879], [9.66, 5.486, 24.577], [4.408, 5.154, 22.764], [0.971, 6.223, 18.99], [9.659, 7.926, 24.514], [4.427, 7.624, 20.496], [4.405, 2.627, 22.574], [2.657, 9.291, 23.049], [9.631, 6.522, 20.666], [8.288, 3.227, 16.239], [2.738, 3.749, 20.929], [6.106, 9.014, 20.804], [6.104, 5.067, 19.236], [9.66, 0.231, 24.575], [6.159, 5.479, 24.578], [2.551, 5.839, 12.39], [1.613, 7.36, 15.992], [7.948, 2.334, 20.509], [2.654, 0.229, 24.578], [4.356, 3.661, 18.87], [7.908, 5.158, 22.762], [0.911, 7.88, 22.561], [6.156, 2.672, 24.528], [9.657, 4.043, 23.058], [9.597, 1.2, 20.561], [6.201, 4.243, 14.523], [3.821, 7.831, 16.799], [6.12, 10.279, 18.527], [4.464, 3.464, 16.328], [5.805, 9.32, 12.795], [5.978, 5.018, 17.162], [6.232, 6.519, 20.647], [5.381, 0.328, 15.246], [1.022, 0.056, 13.71], [3.105, 4.18, 14.32], [0.968, 0.976, 18.879], [5.866, 8.584, 16.826], [7.933, 5.496, 16.192], [8.191, 5.714, 12.987], [10.22, 8.958, 15.177], [7.95, 6.124, 18.723], [3.123, 1.836, 16.003], [6.147, 2.043, 17.29], [8.033, 9.029, 18.889], [4.129, 8.815, 18.842], [8.154, 9.312, 14.735], [6.481, 6.914, 14.682], [6.114, 5.662, 13.156], [3.382, 0.128, 14.923], [1.037, 5.436, 15.818]]}, "structure_after_r2SCAN": {"cell_angstrom": [10.5, 10.5, 30.0], "elements": "O Si O O O Si Si Si Si O O Si O O Si O O Si O O O Si O O O O O Si Si Si O O O O O Si O Si O Si O O O Si Si O O O Si Si O O Si O Si O O O O O O Si O O Si O O O O O O Si Hf O O Hf O Hf O Hf O O Hf O Hf O O O O O Hf Hf Hf O O Hf O O O Hf O Hf O Hf O O O O Hf Hf Hf Hf O Hf O O O Hf O O O O O Hf O Hf O O O O Hf O O O O Hf O O O O O Hf O O Po Th Th O O O O O O O O Th O Th O O O O O O O Po Po Po", "tags": "000101101000011110101101111000110100010111000001100111101000011001010111222211211122221111112221221122221111221112222112212122111112211121222211111111111111111111111111", "positions_angstrom": [[9.705, 2.914, 5.496], [5.353, 4.503, 6.907], [2.316, 9.972, 6.021], [6.341, 3.514, 10.689], [0.91, 6.389, 7.837], [9.447, 6.047, 12.02], [6.057, 10.522, 11.721], [0.956, 6.766, 6.238], [1.695, 7.167, 11.878], [6.154, 0.969, 8.103], [7.594, 1.298, 5.934], [10.492, 2.656, 8.647], [0.578, 3.699, 7.551], [2.756, 5.456, 17.105], [5.012, 2.66, 11.127], [1.745, 7.338, 10.258], [1.511, 10.353, 10.801], [9.18, 1.547, 6.273], [7.891, 8.618, 10.41], [6.654, 5.392, 6.528], [2.931, 10.254, 17.012], [1.012, 9.85, 12.274], [1.204, 1.643, 9.025], [9.898, 9.437, 12.081], [9.611, 7.177, 15.289], [5.423, 10.098, 10.265], [10.173, 4.625, 12.049], [7.882, 5.614, 7.533], [3.874, 9.891, 6.558], [2.011, 6.292, 9.023], [0.185, 6.977, 12.477], [6.477, 6.233, 10.239], [5.508, 2.968, 6.39], [10.124, 5.526, 17.223], [10.183, 0.298, 5.923], [0.75, 9.684, 6.486], [4.953, 0.424, 5.855], [7.83, 7.136, 9.82], [9.308, 1.839, 7.872], [2.937, 4.346, 12.727], [9.622, 0.092, 9.818], [4.005, 8.97, 14.966], [0.666, 5.363, 5.414], [6.073, 1.426, 6.537], [3.725, 6.947, 6.72], [9.153, 5.271, 6.689], [5.13, 4.514, 8.528], [1.681, 4.891, 9.859], [0.74, 4.055, 10.962], [10.303, 4.247, 6.23], [4.221, 5.457, 6.263], [10.134, 3.276, 10.065], [0.705, 0.148, 9.431], [7.648, 0.364, 11.552], [6.339, 4.693, 9.616], [3.804, 10.355, 8.122], [1.796, 3.397, 12.003], [2.442, 7.147, 5.784], [4.506, 8.368, 6.483], [0.769, 9.697, 8.12], [0.193, 8.203, 6.021], [7.757, 2.923, 17.552], [5.376, 1.46, 12.136], [7.91, 7.113, 8.184], [4.909, 0.551, 9.072], [4.236, 3.877, 11.852], [7.689, 4.542, 8.754], [4.371, 1.933, 9.804], [3.37, 6.848, 8.316], [2.038, 8.59, 12.537], [9.096, 6.371, 10.467], [8.776, 9.878, 10.982], [1.01, 7.16, 24.222], [1.002, 3.158, 22.654], [1.01, 5.683, 22.838], [4.508, 1.906, 24.234], [6.37, 1.791, 20.467], [2.676, 10.812, 19.352], [2.76, 6.009, 24.654], [0.988, 2.818, 20.537], [1.035, 4.243, 19.162], [4.48, 6.703, 19.048], [6.257, 4.569, 23.128], [6.26, 0.758, 24.66], [1.006, 1.903, 24.233], [8.006, 10.936, 22.839], [4.324, 1.442, 18.974], [2.733, 1.752, 20.854], [2.77, 7.0, 20.845], [2.782, 9.558, 21.017], [2.737, 5.53, 19.37], [4.499, 2.832, 20.5], [8.008, 7.159, 24.224], [4.505, 8.407, 22.646], [1.008, 10.938, 22.832], [9.91, 5.589, 19.311], [2.757, 3.2, 24.608], [8.003, 3.159, 22.648], [10.087, 10.4, 17.056], [9.912, 10.705, 19.052], [6.26, 8.449, 24.602], [8.007, 1.908, 24.232], [4.509, 10.934, 22.845], [2.758, 4.568, 23.132], [9.653, 4.304, 20.944], [7.867, 4.03, 18.837], [1.084, 9.447, 19.064], [9.782, 9.544, 20.951], [6.258, 9.821, 23.13], [9.757, 9.824, 23.118], [8.035, 8.208, 20.494], [6.14, 9.583, 14.838], [8.358, 1.636, 18.371], [4.509, 7.154, 24.229], [2.752, 8.452, 24.599], [9.75, 3.204, 24.61], [8.004, 8.409, 22.639], [1.026, 8.149, 20.566], [6.242, 4.302, 20.947], [9.759, 6.014, 24.652], [4.507, 5.683, 22.839], [1.074, 6.742, 19.046], [9.758, 8.454, 24.589], [4.519, 8.116, 20.589], [4.505, 3.155, 22.649], [2.757, 9.82, 23.124], [9.725, 7.031, 20.722], [8.354, 3.699, 16.296], [2.843, 4.272, 20.991], [6.209, 9.53, 20.866], [6.193, 5.566, 19.295], [9.759, 0.76, 24.65], [6.258, 6.008, 24.652], [2.65, 5.943, 12.346], [1.576, 7.906, 16.148], [8.049, 2.861, 20.596], [2.753, 0.757, 24.653], [4.448, 4.156, 18.922], [8.008, 5.686, 22.836], [1.01, 8.408, 22.635], [6.255, 3.2, 24.603], [9.756, 4.571, 23.133], [9.682, 1.72, 20.63], [6.199, 4.766, 14.569], [3.843, 8.37, 16.944], [6.223, 10.757, 18.688], [4.536, 3.889, 16.415], [5.835, 9.389, 12.806], [6.02, 5.495, 17.202], [6.338, 7.026, 20.699], [5.212, 0.901, 15.066], [1.003, 0.175, 13.632], [3.227, 4.301, 14.278], [1.058, 1.491, 18.966], [5.833, 9.161, 16.873], [7.979, 5.945, 16.255], [8.133, 6.112, 12.954], [10.127, 9.408, 15.262], [8.041, 6.587, 18.749], [3.061, 2.314, 16.292], [6.223, 2.467, 17.305], [8.143, 9.498, 18.961], [4.228, 9.309, 18.946], [8.039, 9.926, 14.95], [6.464, 7.43, 14.763], [6.096, 6.205, 13.269], [3.216, 0.664, 15.152], [1.111, 5.979, 15.917]]}, "run_times": ["melt and quench of 2 cells with the learned potential PET-MAD, 64 runs (168 atoms): 4,283 to 6,099 s each on 4 vCPUs (AMD EPYC).", "r²SCAN relaxation, 128 runs (168 atoms): 510 to 3,477 s each on 16 vCPUs (AMD EPYC, Intel Xeon).", "HSE06 single point, 4 runs (168 atoms): 760 to 1,526 s each on 16 vCPUs (AMD EPYC, Intel Xeon)."]}